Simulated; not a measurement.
{"formula": "TiSnAs", "space_group": "P4/nmm", "property": "orbital make-up of the electronic states", "method": {"name": "r²SCAN, with Löwdin's projections of the states", "program": "our DFT code", "known_error": "In our tests on 61 crystals, our DFT code and VASP agreed within 0.05 eV on a centre and 1 point on a share nine times in ten, but another choice of orbitals often changes a share by 10 to 60% of itself, and typically moves a centre by 0.1 eV, or by 0.3 for an early metal's d and 0.7 for a metal's p."}, "notes": ["Our DFT code projects the states on free atoms' orbitals, made orthogonal by Löwdin's method, and our own script averages over energy, so counts and shares are approximate.", "A shell's centre is the mean energy of the middle 80% of its filled states, over all its element's atoms, and its marks are the means around their 10% and 90% points. Its count includes its share of the bonds, so a formally empty shell has one too.", "Energies are from the Fermi level, and states are counted down to −17 eV. A shell may have gaps between its marks, so its centre is a mean and needn't be a level. Weight in a distant band can pull a mark far out, and the centre too.", "Densities of states are of both spins, and are converged to about 5%, except beside narrow peaks and in dips. Those at the Fermi level are averaged over about 0.1 eV, so beside a steep edge they take in its tail.", "The rest of the states lies in shells that aren't named, such as most elements' outer s, or in no orbital, as between the atoms. Most metals' empty p shells aren't projected on, so their neighbours' counts and shares take in part of that weight.", "These states are calculated without spin–orbit coupling, which would split Sn 5p.", "The remaining notes are on the crystal's structure and ground state.", "r²SCAN puts grey tin, the reference for Sn, about 0.1 eV per atom too far below white tin, the metal (against the real difference in Mehl et al., arXiv:2010.07168). So a metal's formation energy can be about 0.1 eV too high for each Sn atom, as our fit to measured intermetallics also finds, with a wide scatter. That changes its energy above the hull only where elemental Sn is a competing phase."], "structure": {"origin_choice": 2, "cell": {"a": 3.591, "c": 9.751}, "sites": [["Ti", "2c", 0.25, 0.25, 0.1141], ["Sn", "2c", 0.25, 0.25, 0.4112], ["As", "2c", 0.25, 0.25, 0.8471]], "relaxed_in": "r²SCAN", "starting_structure": "a calculated one from the Alexandria database"}, "values": {"filled_shells": {"Ti 3d": {"electrons_per_atom": 2.9, "centre_eV": -2.39, "lower_mark_eV": -6.0, "upper_mark_eV": -0.4}, "Sn 5s": {"electrons_per_atom": 1.6, "centre_eV": -6.85, "lower_mark_eV": -10.1, "upper_mark_eV": -2.5}, "Sn 5p": {"electrons_per_atom": 2.4, "centre_eV": null, "lower_mark_eV": null, "upper_mark_eV": -0.6}, "As 4s": {"electrons_per_atom": 1.6, "centre_eV": -11.5, "lower_mark_eV": -12.3, "upper_mark_eV": -8.8}, "As 4p": {"electrons_per_atom": 3.8, "centre_eV": -3.48, "lower_mark_eV": -5.4, "upper_mark_eV": -1.8}}, "states_at_the_fermi_level_per_eV_per_atom": 0.58, "mean_states_per_eV_per_atom_in_ranges_from_the_fermi_level": {"−1.5 to 0 eV": 0.41, "−0.3 to 0 eV": 0.45, "0 to 0.3 eV": 0.64, "0 to 1.5 eV": 0.88}, "shares_at_the_fermi_level_percent": {"Ti 3d": 60, "Sn 5p": 24, "As 4p": 9, "Sn 5s": 3, "As 4s": 1, "the rest": 3}, "states_at_the_fermi_level_per_eV_per_atom_of_its_element": {"Ti 3d": 1.05, "Sn 5s": 0.046, "Sn 5p": 0.42, "As 4s": 0.012, "As 4p": 0.16}}, "ground_state": {"method": "r²SCAN", "program": "our DFT code", "energy_above_hull_meV_per_atom": 142, "magnetic_order": "none"}, "notes_on_the_results": {"notes": ["Part of Sn 5p lies far down, among the s bands, which pull its lower mark down to −8.6 eV, and can pull its centre too, which comes out at −3.25 eV, so neither is given as a value.", "Within 1.5 eV of the Fermi level the density of states, per eV and atom and averaged over about 0.1 eV, is highest (1.60) at the upper end of that range. Within 1.5 eV of the Fermi level it is lowest (0.34) at −0.55 eV."]}, "run_times": {"this_property": ["Our DFT code, r²SCAN single point with density of states (6 atoms, 400 k-points, 2,268-point k-mesh for the density of states): 22 s on 4 vCPUs (AMD EPYC)."]}}